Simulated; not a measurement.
{"formula": "La2IrAl3", "space_group": "P6_3/mmc", "property": "orbital make-up of the electronic states", "method": {"name": "r²SCAN, with Löwdin's projections of the states", "program": "our DFT code", "known_error": "In our tests on 61 crystals, our DFT code and VASP agreed within 0.05 eV on a centre and 1 point on a share nine times in ten, but another choice of orbitals often changes a share by 10 to 60% of itself, and typically moves a centre by 0.1 eV, or by 0.3 for an early metal's d and 0.7 for a metal's p."}, "notes": ["Our DFT code projects the states on free atoms' orbitals, made orthogonal by Löwdin's method, and our own script averages over energy, so counts and shares are approximate.", "A shell's centre is the mean energy of the middle 80% of its filled states, over all its element's atoms, and its marks are the means around their 10% and 90% points. Its count includes its share of the bonds, so a formally empty shell has one too.", "Energies are from the Fermi level, and states are counted down to −12 eV, or −17 for La 5d and Al 3p. A shell may have gaps between its marks, so its centre is a mean and needn't be a level. Weight in a distant band can pull a mark far out, and the centre too.", "Densities of states are of both spins, and are converged to about 5%, except beside narrow peaks and in dips. Those at the Fermi level are averaged over about 0.1 eV, so beside a steep edge they take in its tail.", "The rest of the states lies in shells that aren't named, such as most elements' outer s, or in no orbital, as between the atoms. Most metals' empty p shells aren't projected on, so their neighbours' counts and shares take in part of that weight.", "The d shell of La is wide enough to take in part of the neighbours' states, so its weight in the filled states and at the Fermi level can be too high.", "The f shell of La is empty in the free atom, so its count is mixed in from other states, and its weight in the filled states and at the Fermi level depends much on the projection.", "These states are calculated without spin–orbit coupling, which would split Ir 5d."], "caution": "The crystal's structure or ground state is in some doubt; see the notes after the results.", "values": {"filled_shells": {"La 5d": {"electrons_per_atom": 2.3, "centre_eV": -2.5, "lower_mark_eV": -5.8, "upper_mark_eV": -0.5}, "La 4f": {"electrons_per_atom": 0.2, "centre_eV": -1.7, "lower_mark_eV": -4.1, "upper_mark_eV": -0.4}, "Ir 5d": {"electrons_per_atom": 8.0, "centre_eV": -2.94, "lower_mark_eV": -4.6, "upper_mark_eV": -1.6}, "Al 3p": {"electrons_per_atom": 2.1, "centre_eV": -2.95, "lower_mark_eV": -6.6, "upper_mark_eV": -0.8}}, "states_at_the_fermi_level_per_eV_per_atom": 0.58, "mean_states_per_eV_per_atom_in_ranges_from_the_fermi_level": {"−1.5 to 0 eV": 0.49, "−0.3 to 0 eV": 0.36, "0 to 0.3 eV": 0.83, "0 to 1.5 eV": 0.75}, "shares_at_the_fermi_level_percent": {"La 5d": 53, "Al 3p": 16, "Ir 5d": 16, "La 4f": 5, "the rest": 11}, "states_at_the_fermi_level_per_eV_per_atom_of_its_element": {"La 5d": 0.91, "La 4f": 0.093, "Ir 5d": 0.54, "Al 3p": 0.18}}, "structure": {"cell": {"a": 5.814, "c": 8.687}, "sites": [["La", "4f", "1/3", "2/3", 0.0442], ["Ir", "2a", 0, 0, 0], ["Al", "6h", 0.8461, 0.6922, 0.25]], "relaxed_in": "r²SCAN", "starting_structure": "a calculated one from the Alexandria database"}, "ground_state": {"method": "r²SCAN", "program": "our DFT code", "energy_above_hull_meV_per_atom": 20, "magnetic_order": "ferromagnetic", "kind_of_order_is_decided_in_this_method": false}, "notes_on_the_results": {"notes": ["Within 1.5 eV of the Fermi level the density of states, per eV and atom and averaged over about 0.1 eV, is highest (1.05) at the upper end of that range. Within 1.5 eV of the Fermi level it is lowest (0.27) at −0.35 eV.", "The remaining notes are on the crystal's structure and ground state.", "The magnetic order is undecided, since the lowest states are too close to rank with confidence. DFT often gives a metal weak moments that the real one lacks, so this one's may not be real."]}, "run_times": {"this_property": ["Our DFT code, r²SCAN single point with density of states (12 atoms, 196 k-points, 1,352-point k-mesh for the density of states, spin-polarised): 34 s on 16 vCPUs (AMD EPYC)."]}}